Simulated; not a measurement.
{"formula": "TiPd9Cu2", "space_group": "P4/mmm", "property": "relaxed structure and formation energy", "method": {"name": "r²SCAN", "program": "dft", "known_error": "On alloys and other crystals with few anions or none in our tests, it missed measured formation enthalpies by 0.05 eV per atom and volumes by 1.5% on average. Its competing phases and elements may have used any of our builds. Put on one zero, their energies agreed within 0.13 meV per atom in nine of ten, but about one magnetic run in fifty ended in another state."}, "notes": ["A learned potential took the relaxation's first steps, and DFT finished it. No distortion of lower symmetry was looked for, except any that an order of spins or orbitals brings, so the crystal may be unstable against one.", "The hull is built from a list of measured and predicted phases of these elements, in the same method. Most of those were relaxed by a learned potential and then loosely by DFT, which in a few left the potential's cell as it was.", "In our tests the cohesive energies of 22 transition metals missed by 0.4 eV per atom on average, and a compound carries its elements' errors in proportion.", "The states at the Fermi level are averaged over about 0.1 eV.", "A label such as Pd1 counts that element's sites, in the structure's order.", "The formation energy is relative to ω-Ti (lower in r²SCAN than its usual form), fcc Pd (ferromagnetic in r²SCAN, unlike the real metal; the moments lower that metal by about 10 meV per Pd atom) and fcc Cu.", "Our list of phases has no other structure of this formula, so none was compared."], "structure": {"cell": {"a": 3.873, "c": 11.504}, "sites": [["Ti", "1a", 0, 0, 0], ["Pd", "1c", 0.5, 0.5, 0], ["Pd", "2e", 0, 0.5, 0.5], ["Pd", "2h", 0.5, 0.5, 0.333], ["Pd", "4i", 0, 0.5, 0.1664], ["Cu", "2g", 0, 0, 0.3372]], "relaxed_in": "r²SCAN", "before_relaxation": {"source": "a calculated one from the Alexandria database", "space_group": "P4/mmm", "cell": {"a": 3.908, "c": 11.695}, "sites": [["Ti", "1a", 0, 0, 0], ["Pd", "1c", 0.5, 0.5, 0], ["Pd", "2e", 0, 0.5, 0.5], ["Pd", "2h", 0.5, 0.5, 0.3328], ["Pd", "4i", 0, 0.5, 0.1657], ["Cu", "2g", 0, 0, 0.3367]]}}, "values": {"formation_energy_eV_per_atom": -0.267, "energy_above_hull_meV_per_atom": 35, "cohesive_energy_eV_per_atom": 4.38, "band_gap_eV": 0.0, "states_at_fermi_level_per_eV_per_atom": 0.87, "unenhanced_sommerfeld_coefficient_mJ_per_K2_per_mol_of_atoms": 2.05, "density_g_per_cm3": 10.9, "volume_Å3_per_atom": 14.38, "magnetic_order": "none", "dimensions_of_bonding": 3, "is_polar": false, "nearest_neighbours_Å": {"Pd–Cu": 2.69, "Pd–Pd": 2.72, "Ti–Pd": 2.72}, "neighbours": {"Ti": "12 Pd (8 at 2.72 and 4 at 2.74 Å) [cuboctahedron]", "Pd1": "8 Pd at 2.72 Å and 4 Ti at 2.74 Å [cuboctahedron]", "Pd2": "4 Cu at 2.69 Å and 8 Pd (4 at 2.73 and 4 at 2.74 Å) [cuboctahedron]", "Pd3": "8 Pd (4 at 2.72 and 4 at 2.73 Å) and 4 Cu at 2.74 Å [cuboctahedron]", "Pd4": "2 Ti at 2.72 Å, 8 Pd (4 at 2.72 and 4 at 2.74 Å) and 2 Cu at 2.76 Å [cuboctahedron]", "Cu": "12 Pd (4 at 2.69, 4 at 2.74 and 4 at 2.76 Å) [cuboctahedron]"}, "shortest_distances_of_other_pairs_Å": {"Cu–Cu": 3.75, "Ti–Ti": 3.87, "Ti–Cu": 3.88}, "lowest_mixture_of_other_formulas": [{"formula": "TiPd8", "space_group": "I4/mmm", "share_of_atoms": 0.5, "formation_energy_eV_per_atom": -0.357, "structure_is_by_analogy": true}, {"formula": "PdCu", "space_group": "Pm-3m", "share_of_atoms": 0.333, "formation_energy_eV_per_atom": -0.124, "structure_is_from": "the Materials Project"}, {"formula": "TiPd5", "space_group": "Cmmm", "share_of_atoms": 0.167, "formation_energy_eV_per_atom": -0.491, "structure_is_by_analogy": true}], "energy_above_that_mixture_meV_per_atom": 35}, "notes_on_the_results": {"notes": ["No lower state came from starting with parallel or opposed spins."]}, "run_times": {"relaxation_and_ground_state": ["The learned potential PET-MAD, first guess at the structure, which DFT may not use (12 atoms): 10 s on 4 vCPUs (AMD EPYC).", "r²SCAN single point, 20 runs (12 atoms): from 13 s (196 k-points, light settings) to 97 s (243 k-points, spin-polarised, light settings) on 4 vCPUs (Intel Xeon), summing to 12 min.", "r²SCAN single point, 2 runs (24 atoms, spin-polarised, light settings): 17 s (100 k-points) and 19 s (98 k-points) on 16 vCPUs.", "r²SCAN relaxation (12 atoms, 256 k-points, 5 steps): 9 s on 16 vCPUs (Intel Xeon).", "r²SCAN single point with band energies (12 atoms, 256 k-points, bands at 126 k-points): 12 s on 16 vCPUs (Intel Xeon).", "Together these used 64 vCPU-minutes."]}}